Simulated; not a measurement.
{"formula": "AgRuO3", "space_group": "R-3c", "property": "band gap and magnetic moments under pressure", "method": {"name": "r²SCAN, from cells of slightly less and more volume with the shape and atoms relaxed, at 0 K", "program": "dft", "known_error": "In our tests of r²SCAN on nine mostly stiff crystals without moments, the gap's dE/d ln V was on average 1.0 eV from the measured one and its dE/dP 7 meV per GPa, though a soft crystal's error per GPa can be many times that, and those tests say nothing of a magnet's slopes."}, "notes": ["The remaining notes are on the crystal's structure and ground state.", "r²SCAN can choose the wrong magnetic order, or give one to a crystal that really has none."], "caution": "Some of these results are doubtful; see the notes after them.", "structure": {"cell": {"a": 5.23, "c": 32.234}, "sites": [["Ag", "12c", 0, 0, 0.0694], ["Ru", "12c", 0, 0, 0.1687], ["O", "36f", 0.006, 0.3833, 0.0331]], "relaxed_in": "r²SCAN", "starting_structure": "a calculated one from the Open Quantum Materials Database"}, "values": {"gap_slope_with_pressure_meV_per_GPa": null, "gap_slope_with_log_volume_eV": null, "least_direct_gap_slope_with_log_volume_eV": 1.65, "log_moment_slope_with_log_volume": 0.28, "hydrostatic_bulk_modulus_GPa": 106}, "ground_state": {"method": "r²SCAN", "program": "dft", "energy_above_hull_meV_per_atom": 0, "band_gap_eV": 0.6, "magnetic_order": "antiferromagnetic"}, "notes_on_the_results": {"notes": ["With 2% less and more volume (steps of 0.02 in ln V), and the shape and atoms relaxed, in the same magnetic order, the pressure changes by +2.26 and −1.98 GPa, which is a bulk modulus of 106 GPa. Each 1% of volume changes a by 0.18% and c by 0.64%.", "The r²SCAN gap changes by −56 meV when squeezed and by +41 meV when stretched. Those make no single slope, as the bottom of the conduction bands moves to another k-point when stretched. The squeezed side alone gives a dE/d ln V of 2.82 eV and the stretched side 2.03, and neither counts as a result.", "The least direct gap changes by −35 meV when squeezed and by +31 meV when stretched, so its dE/d ln V is 1.65 eV and its dE/dP is −15.6 meV per GPa.", "The integral of the spin density's size, which is 0.42 μB per atom, changes by −0.62% when squeezed and by +0.49% when stretched, so d ln m/d ln V is 0.28.", "In this method a strain lowers the structure's energy, so it is mechanically unstable, and these results are for it with its symmetry kept.", "The remaining notes are on the crystal's structure and ground state.", "Without a U, the gap in r²SCAN of a compound with moments on an open d shell can be several times too narrow.", "The ground state leaves out spin–orbit coupling, which is strong on Ru, and can change or remove the moments, and with them the order and any gap."]}, "run_times": {"this_property": ["r²SCAN relaxation in a fixed cell, 5 runs (20 atoms, 196 k-points, spin-polarised): from 21 s (3 steps) to 54 s (5 steps) on 16 vCPUs (AMD EPYC), summing to 3.0 min.", "r²SCAN single point with band energies, 3 runs (20 atoms, 196 k-points, spin-polarised): from 25 s (bands at 26 k-points) to 27 s (bands at 27 k-points) on 16 vCPUs (AMD EPYC), summing to 78 s.", "Together these used 69 vCPU-minutes."]}}